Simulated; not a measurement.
{"formula": "Ca2Cu4GeSb3", "space_group": "P-4m2", "property": "electric field gradients and quadrupole couplings", "method": {"name": "r²SCAN", "program": "dft", "known_error": "In our tests on 74 crystals, 83 quadrupole couplings of various elements lay typically 10% from the measured ones, and within 25% four times in five, though small ones can be far off."}, "notes": ["The gradients are for atoms at rest. Vzz is the tensor's principal value of largest size. A coupling is the size of eQVzz/h, for the isotope's tabulated quadrupole moment Q (Stone, IAEA, INDC(NDS)-0833, 2021). A site's number counts its element's sites in the structure's order.", "Spin–orbit coupling is left out, which can move the gradients at and beside Sb. In our tests it moved some heavy elements' by next to nothing, and Bi's in Bi₂Se₃ by over half."], "caution": "Some of these results are doubtful; see the notes after them.", "values": {"sites": {"Ca": {"Vzz_1e21_V_per_m2": 0.88, "asymmetry": 0.21, "isotope": "43Ca", "quadrupole_coupling_size_MHz": 0.87, "highest_NQR_line_MHz": 0.186}, "Cu1": {"Vzz_1e21_V_per_m2": -0.13, "asymmetry": 0.0, "Vzz_axis": "along c", "isotope": "63Cu", "quadrupole_coupling_size_MHz": 0.688, "highest_NQR_line_MHz": 0.344}, "Cu2": {"Vzz_1e21_V_per_m2": -0.2, "asymmetry": 0.0, "Vzz_axis": "along c", "isotope": "63Cu", "quadrupole_coupling_size_MHz": 1.05, "highest_NQR_line_MHz": 0.527}, "Cu3": {"Vzz_1e21_V_per_m2": -2.91, "asymmetry": 0.06, "Vzz_axis": "along c (towards a neighbouring Sb)", "isotope": "63Cu", "quadrupole_coupling_size_MHz": 15.5, "highest_NQR_line_MHz": 7.75}, "Ge": {"Vzz_1e21_V_per_m2": -15.2, "asymmetry": 0.0, "isotope": "73Ge", "quadrupole_coupling_size_MHz": 71.9, "highest_NQR_line_MHz": 12.0}, "Sb1": {"Vzz_1e21_V_per_m2": -17.9, "asymmetry": 0.0, "isotope": "121Sb", "quadrupole_coupling_size_MHz": 236, "highest_NQR_line_MHz": 70.7}, "Sb2": {"Vzz_1e21_V_per_m2": -2.87, "asymmetry": 0.03, "isotope": "121Sb", "quadrupole_coupling_size_MHz": 37.6, "highest_NQR_line_MHz": 11.3}}}, "structure": {"cell": {"a": 4.313, "c": 10.925}, "sites": [["Ca", "2g", 0, 0.5, 0.2462], ["Cu", "1a", 0, 0, 0], ["Cu", "1b", 0.5, 0.5, 0], ["Cu", "2g", 0, 0.5, 0.6323], ["Ge", "1c", 0.5, 0.5, 0.5], ["Sb", "1d", 0, 0, 0.5], ["Sb", "2g", 0, 0.5, 0.8635]], "relaxed_in": "r²SCAN", "starting_structure": "a calculated one from the Alexandria database"}, "ground_state": {"method": "r²SCAN", "program": "dft", "energy_above_hull_meV_per_atom": 40, "magnetic_order": "none"}, "notes_on_the_results": {"notes": ["At Cu2, a coarser mesh of k-points changes the gradient by 6%.", "By Löwdin's projections, Cu1's d orbitals hold 9.79 electrons, and dxy + dx²−y² − (dxz + dyz)/2 − dz² is +0.03, with z along the axis of Vzz; Cu2's d orbitals hold 9.79 electrons, and dxy + dx²−y² − (dxz + dyz)/2 − dz² is +0.03, with z along the axis of Vzz; Cu3's d orbitals hold 9.74 electrons, and dxy + dx²−y² − (dxz + dyz)/2 − dz² is −0.01, with z along the axis of Vzz. These counts move charge from anions to cations, so they compare only between sites with like neighbours, and to about 0.03 electron. A positive imbalance makes Vzz more positive, but uneven p orbitals, which aren't counted, often outweigh it.", "At Ca, Ge, Sb1 and Sb2, a coarser mesh of k-points may change the gradient by up to a quarter, or by 0.04 × 10²¹ V/m² where it is small."]}, "run_times": {"this_property": ["r²SCAN single point with electric field gradients, 2 runs (10 atoms): 20 s (968 k-points) and 34 s (1,960 k-points) on 16 vCPUs (AMD EPYC).", "r²SCAN single point (10 atoms, 432 k-points): 57 s on 4 vCPUs (AMD EPYC).", "Together these used 18 vCPU-minutes."]}}